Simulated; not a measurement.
{"title": "Dissociative adsorption, on bare Pt(111): HfCl₄ dissociates at its bond to Cl", "sort": "dissociative adsorption", "process": "Steps of this sort occur in chemical vapour and atomic layer deposition. These molecules and this surface are one of many combinations that were calculated for comparison, and need not be a working process.", "equation": "HfCl₄ → HfCl₃* + Cl*", "notation": "A star marks what is bound to the surface.", "surface": "bare Pt(111)", "molecules": ["HfCl₄, hafnium tetrachloride"], "series": [{"series": "on several surfaces: HfCl₄ dissociates at its bond to Cl", "what_changes": "the surface", "here": "bare Pt(111)"}, {"series": "on bare Pt(111): MCl₄ dissociates at its bond to Cl", "what_changes": "the central atom M", "here": "Hf"}, {"series": "on bare Pt(111): HfL₄ dissociates at its bond to L", "what_changes": "the ligand L", "here": "Cl"}], "method": {"slab": "The slab was cut from the bulk crystal, with 4 atomic layers. The lowest 2 are held at the bulk's places. The cell has r²SCAN+rVV10's own lattice constants. For this record DFT relaxed all but the 32 held atoms of the slab's 64 (Pt₆₄), in a periodic cell of 11.10 by 11.10 Å at 120° (1.07 nm²) that is 25 Å high.", "dft": "Plane-wave PAW DFT in our DFT code, with a cutoff of 570 eV (around which the plane waves fade out), a 3×3 mesh of k-points centred on Γ, Gaussian smearing of 0.2 eV and a dipole correction. Each gas is one molecule in a box, at the same cutoff. Structures were converged on r²SCAN+rVV10's own forces, to 0.03 eV/Å unless a doubt says otherwise, by our optimiser, in which a learned potential only chooses the next point. Each energy is then a single point with a search for lower electronic states, magnetic ones included. The values in rev-vdW-DF2 and RPBE are such single points on r²SCAN+rVV10's structures, and not those methods' own minima or saddles. RPBE has no dispersion term, so can put a state that dispersion binds, as it does a large adsorbed molecule, far too high.", "search": "Paths were searched with the potential PET-MAD (PET-MAD-S 1.6, learned from r²SCAN without spin), with D3(BJ) added. From 6 choices of reacting atoms it relaxed 205 poses with the bonds half made, tried to climb from 33 of them to saddles, and drove the bonds from 20 other starts, and found 42 paths, repeats included. The choices were of these sorts: over one Pt atom; with the molecule's Hf brought to a Pt atom bonded to nine Pt, and its Cl to a Pt atom bonded to nine Pt; with only the ligand brought to a Pt atom bonded to nine Pt. A second learned potential made 168 further searches for saddles and relaxed 200 poses of the adsorbed gas. 10 of the lowest paths were then tried in DFT. The record gives one that runs downhill from the gas if there is one, and otherwise the lowest, preferring those without side reactions. Each saddle has a negative curvature in DFT, and was followed down on both sides. A lower path, or another reaction altogether, may exist. Any barrier between the gas and the path's start wasn't searched for in DFT.", "zero_point_terms": "They are harmonic, from the vibrations of 6 atoms at and around the reacting bonds, with all the others held. Each is for r²SCAN+rVV10's own states, and needn't suit a method whose value is between others.", "warnings": "The optimiser's points go through the program's interface for dynamics, which can warn of a trajectory's energy whenever the search jumps to an unrelated structure. A real change of electronic state at a given structure shows against its single point, and is then listed as a doubt."}, "known_errors": ["This sort of step missed our check against measurements. Against 10 barriers from the gas to the dissociation of H₂, CH₄ and NH₃ on elemental metals, derived from experiments, r²SCAN+rVV10 was off by 0.34 eV on average (55% of their mean size), and too low in 9. Of 24 differences over 0.3 eV between those cases, r²SCAN+rVV10 had the right sign in 24, and was off by 0.26 eV (35%) on average. Most of the references are for a rigid face, where ours relaxes. That of H₂ on Ru is on the way in from the gas, where ours is a later saddle. No precursor was checked.", "In 97 random steps of this kind, searched with one potential, a second search with twice the tries found a path more than 0.1 eV lower, or one with no barrier, in 16, where barriers averaged 0.9 eV. Three slower ones hadn't ended, and neither search can find a mechanism that wasn't among its routes.", "On our structures, mostly of non-metals, VASP's single points repeated 133 of r²SCAN+rVV10's barriers to 0.008 eV on average (1% of their mean size), and 159 reaction energies to 0.012 eV (1%). A finer k-mesh moved such values by under 0.01 eV on average (under 1%), and by 0.17 eV at most.", "Energies are electronic ones, extrapolated to no smearing, with no zero-point, thermal or entropy terms and no spin–orbit coupling. They hold for this slab and coverage, and the slab's size wasn't varied for this case."], "doubts": ["Some of these results are doubtful; see the notes after them."], "reacting_bonds": {"site_and_mechanism": "with only the ligand brought to a Pt atom bonded to nine Pt", "bonds_to_break": ["Hf65–Cl66"], "pairs_that_the_search_drew_together": ["Cl66–Pt60"]}, "outcome": "One saddle was found on the path.", "values": [{"quantity": "barrier", "definition": "The energy of the saddle less that of the path's start.", "eV": {"r²SCAN+rVV10": 0.32, "rev-vdW-DF2": 0.33, "RPBE": 0.41}, "agreement": "The slab's 2 methods with dispersion span 0.01 eV, or 3% of r²SCAN+rVV10's value.", "zero_point_term_to_add_eV": {"r²SCAN+rVV10": -0.01}}, {"quantity": "saddle's energy from the gas", "definition": "The energy of the saddle less that of the reactants apart. It's negative where the saddle lies below the gas's level.", "eV": {"r²SCAN+rVV10": -1.68, "rev-vdW-DF2": -1.2, "RPBE": 0.51}, "agreement": "The slab's 2 methods with dispersion agree on the sign, and span 0.48 eV, or 29% of r²SCAN+rVV10's value. RPBE, without dispersion, has the opposite sign to r²SCAN+rVV10.", "zero_point_term_to_add_eV": {"r²SCAN+rVV10": 0.0}}, {"quantity": "reverse barrier", "definition": "The energy of the saddle less that of the path's end.", "eV": {"r²SCAN+rVV10": 0.31, "rev-vdW-DF2": 0.25, "RPBE": 0.2}, "agreement": "The slab's 2 methods with dispersion span 0.06 eV, or 19% of r²SCAN+rVV10's value.", "zero_point_term_to_add_eV": {"r²SCAN+rVV10": 0.0}}, {"quantity": "largest rise", "definition": "Each method's own largest rise from one state to a later one, between the reactants and the products, among the states that it calculated. In r²SCAN+rVV10 it's from the path's start to the saddle.", "eV": {"r²SCAN+rVV10": 0.32, "rev-vdW-DF2": 0.33, "RPBE": 0.51}, "agreement": "The slab's 2 methods with dispersion span 0.01 eV, or 3% of r²SCAN+rVV10's value.", "zero_point_term_to_add_eV": {"r²SCAN+rVV10": -0.01}}, {"quantity": "adsorption energy", "definition": "The energy of the path's start less that of the reactants apart. It's negative where the gas binds, before it reacts. Only places near the reacting sites were searched.", "eV": {"r²SCAN+rVV10": -2.0, "rev-vdW-DF2": -1.53, "RPBE": 0.1}, "agreement": "The slab's 2 methods with dispersion agree on the sign, and span 0.47 eV, or 24% of r²SCAN+rVV10's value. RPBE, without dispersion, has the opposite sign to r²SCAN+rVV10.", "zero_point_term_to_add_eV": {"r²SCAN+rVV10": 0.01}}, {"quantity": "reaction energy", "definition": "The energy of the path's end less that of the reactants apart. It's negative where the step releases energy. The product is the minimum in which this path ends, and may not be the lowest.", "eV": {"r²SCAN+rVV10": -1.99, "rev-vdW-DF2": -1.45, "RPBE": 0.31}, "agreement": "The slab's 2 methods with dispersion agree on the sign, and span 0.54 eV, or 27% of r²SCAN+rVV10's value. RPBE, without dispersion, has the opposite sign to r²SCAN+rVV10.", "zero_point_term_to_add_eV": {"r²SCAN+rVV10": 0.0}}], "rate_constants": {"about": "log₁₀ of rates in s⁻¹ over one saddle at one site, by harmonic transition-state theory. Each takes its method's energies, and r²SCAN+rVV10's quantum vibrations of the atoms that the zero-point terms cover, with those under 50 cm⁻¹ raised to that. The spread is that of the methods with dispersion. It isn't the whole error, since tunnelling, other paths, anharmonic motion and the other atoms' entropy are left out. None is given where a barrier is too low for the theory, or from a molecule that the method binds by under 3kT. They haven't been checked against measurements, and aren't rates of growth or etching.", "tables": [{"of": "From the path's start over the saddle. The molecule can desorb instead, so this doesn't rank gases by how readily they react.", "rates": [{"celsius": 100, "log10_per_second": {"r²SCAN+rVV10": 8.3, "rev-vdW-DF2": 8.2, "RPBE": null}, "spread_in_decades": 0.1}, {"celsius": 200, "log10_per_second": {"r²SCAN+rVV10": 9.2, "rev-vdW-DF2": 9.1, "RPBE": null}, "spread_in_decades": 0.1}, {"celsius": 300, "log10_per_second": {"r²SCAN+rVV10": 9.8, "rev-vdW-DF2": 9.7, "RPBE": null}, "spread_in_decades": 0.1}, {"celsius": 400, "log10_per_second": {"r²SCAN+rVV10": 10.2, "rev-vdW-DF2": 10.2, "RPBE": null}, "spread_in_decades": 0.0}]}, {"of": "Backwards from the path's end over the saddle.", "rates": [{"celsius": 100, "log10_per_second": {"r²SCAN+rVV10": 8.0, "rev-vdW-DF2": 8.8, "RPBE": 9.5}, "spread_in_decades": 0.8}, {"celsius": 200, "log10_per_second": {"r²SCAN+rVV10": 8.9, "rev-vdW-DF2": 9.5, "RPBE": 10.0}, "spread_in_decades": 0.6}, {"celsius": 300, "log10_per_second": {"r²SCAN+rVV10": 9.4, "rev-vdW-DF2": 10.0, "RPBE": 10.4}, "spread_in_decades": 0.6}, {"celsius": 400, "log10_per_second": {"r²SCAN+rVV10": 9.9, "rev-vdW-DF2": 10.3, "RPBE": 10.7}, "spread_in_decades": 0.4}]}]}, "notes": ["A separate search over sites and conformers found no product of this equation alone that lies more than 0.05 eV below this path's."], "states": {"about": "All of these are r²SCAN+rVV10's, unless a key names another method. An atom's number is its place in the cell, and a bonded neighbour is any atom within about 1.3 times the sum of the covalent radii, which at a saddle can be a mere contact. Energies count from the surface before the step, with any arriving gas far away. An imaginary wavenumber is from DFT's curvature along a direction that the optimiser's model gave, so its size is a lower limit. Where a molecule has no bound empty level, its LUMO is a state of its box. A d band's centre is taken from 10 eV below the Fermi level to 5 eV above. The dipole is the whole cell's, and is positive where its positive end is on top.", "in_order": [{"state": "the surface before the step", "is": "a minimum", "bonded_neighbours_Å": {"Pt60": "9 Pt at 2.77 to 2.79"}, "bader_charges_e": {"Pt60": -0.05}, "work_function_eV": 5.82, "d_band_centres_from_the_fermi_level_eV": {"Pt60": -2.43}, "dipole_e_Å": 0.0}, {"state": "the arriving gas", "is": "a molecule of HfCl₄", "lengths_Å": {"Hf65–Cl66": 2.3}, "bonded_neighbours_Å": {"Hf65": "Cl69 2.30, Cl68 2.30, Cl66 2.30, Cl67 2.30", "Cl66": "Hf65 2.30"}, "bader_charges_e": {"Hf65": 2.39, "Cl66": -0.6}, "homo_lumo_gap_eV": {"r²SCAN+rVV10": 5.88}}, {"state": "the path's start", "is": "a minimum", "energy_eV": -2.0, "lengths_Å": {"Hf65–Cl66": 2.53, "Cl66–Pt60": 2.39}, "bonded_neighbours_Å": {"Pt60": "Cl66 2.39, 9 Pt at 2.78 to 2.85, Hf65 3.37", "Hf65": "Cl69 2.33, Cl68 2.35, Cl66 2.53, Cl67 2.53, Pt59 2.66, Pt64 2.84, Pt60 3.37, Pt63 3.37", "Cl66": "Pt60 2.39, Hf65 2.53"}, "bader_charges_e": {"Pt60": 0.08, "Hf65": 2.33, "Cl66": -0.48, "sum over the atoms from the gas": 0.17}, "work_function_eV": 6.18, "dipole_e_Å": -0.21, "other_bonds_since_the_reactants": "Pt59–Hf65, Pt60–Hf65, Pt63–Hf65, Pt63–Cl67 and Pt64–Hf65 formed"}, {"state": "the saddle", "is": "a saddle", "energy_eV": -1.68, "lengths_Å": {"Hf65–Cl66": 3.16, "Cl66–Pt60": 2.45}, "imaginary_wavenumber_per_cm": 64, "bonded_neighbours_Å": {"Pt60": "Cl66 2.45, 9 Pt at 2.70 to 2.92", "Hf65": "Cl68 2.33, Cl69 2.33, Cl67 2.41, Cl66 3.16, Pt59 2.60, Pt64 2.86, Pt63 3.15", "Cl66": "Pt60 2.45, Pt55 2.47, Hf65 3.16"}, "bader_charges_e": {"Pt60": 0.04, "Hf65": 2.29, "Cl66": -0.38, "sum over the atoms from the gas": 0.19}, "work_function_eV": 6.02, "dipole_e_Å": -0.12, "other_bonds_since_the_reactants": "Pt55–Cl66, Pt59–Hf65, Pt63–Hf65, Pt63–Cl67 and Pt64–Hf65 formed"}, {"state": "the path's end", "is": "a minimum", "energy_eV": -1.99, "lengths_Å": {"Hf65–Cl66": 5.43, "Cl66–Pt60": 2.48}, "bonded_neighbours_Å": {"Pt60": "Cl66 2.48, 9 Pt at 2.68 to 3.00", "Hf65": "Cl68 2.33, Cl67 2.34, Cl69 2.44, Pt64 2.74, Pt63 2.76, Pt52 2.77", "Cl66": "Pt56 2.45, Pt55 2.45, Pt60 2.48"}, "bader_charges_e": {"Pt60": 0.05, "Hf65": 2.27, "Cl66": -0.3, "sum over the atoms from the gas": 0.2}, "work_function_eV": 5.97, "dipole_e_Å": -0.09, "other_bonds_since_the_reactants": "Pt52–Hf65, Pt55–Cl66, Pt56–Cl66, Pt59–Cl69, Pt63–Hf65 and Pt64–Hf65 formed"}]}, "structures": {"about": "Positions in Å of the reacting groups and the atoms that hold them, with the vacuum along +z. The slab is periodic in its plane, so two bonded atoms may be printed a cell apart. The minima and saddles are r²SCAN+rVV10's.", "the path's start": "Pt52 12.50 4.04 12.78; Pt55 5.54 1.58 12.78; Pt56 4.14 4.01 12.77; Pt59 8.32 1.58 12.89; Pt60 6.92 4.03 12.88; Pt63 11.13 1.59 12.89; Pt64 9.73 4.04 12.83; Hf65 8.96 2.70 15.22; Cl66 6.76 3.95 15.27; Cl67 11.16 1.45 15.27; Cl68 10.04 4.60 16.09; Cl69 8.14 1.26 16.85", "the saddle": "Pt52 12.51 4.02 12.78; Pt55 5.59 1.51 12.83; Pt56 4.12 4.04 12.74; Pt59 8.35 1.54 12.78; Pt60 7.03 4.04 12.83; Pt63 11.16 1.58 12.91; Pt64 9.78 4.01 12.88; Hf65 9.08 2.39 15.13; Cl66 6.00 2.97 14.78; Cl67 11.37 1.70 15.44; Cl68 8.92 4.40 16.30; Cl69 8.13 0.70 16.41", "the path's end": "Pt52 12.44 4.00 12.94; Pt55 5.55 1.47 12.80; Pt56 4.04 4.06 12.80; Pt59 8.37 1.57 12.85; Pt60 7.04 4.07 12.78; Pt63 11.13 1.57 12.80; Pt64 9.74 4.05 12.81; Hf65 10.93 3.10 15.09; Cl66 5.53 3.20 14.54; Cl67 12.64 1.97 16.21; Cl68 10.57 5.08 16.26; Cl69 8.88 1.81 15.43"}, "notes_on_the_results": {"doubts": ["The program warned of the electronic state or energy of the surface before the step (unconfirmed nonmagnetic state).", "The program warned of the electronic state or energy of the path's start (unconfirmed nonmagnetic state).", "The program warned of the electronic state or energy of the saddle (unconfirmed nonmagnetic state).", "The program warned of the electronic state or energy of the path's end (unconfirmed nonmagnetic state)."]}, "run_times": ["search for the step's paths with the learned potential PET-MAD and D3(BJ) (69 atoms): 3,327 s on 16 vCPUs (AMD EPYC).", "first guesses at the step's saddles with the learned potential PET-MAD and D3(BJ) (69 atoms): 331 s on 16 vCPUs (AMD EPYC).", "searches for saddles and their ends with a learned potential, and not DFT, 3 runs (69 atoms): 16 to 253 s each on one shared H100.", "turning groups about their bonds, with no energies: 2 s on 4 vCPUs (Intel Xeon).", "relaxations with a learned potential, and not DFT, 2 runs (69 atoms): 16 to 27 s each on one shared H100.", "checks of the proposed structures with the learned potential PET-MAD and D3(BJ), 2 runs (69 atoms): 14 to 69 s each on 8 vCPUs (Intel Xeon).", "r²SCAN+rVV10 relaxation in our DFT code, with the learned potential PET-MAD choosing the steps, 9 runs (64 to 69 atoms): 84 to 1,061 s each on 16 vCPUs (AMD EPYC, Intel Xeon).", "r²SCAN+rVV10 single point in our DFT code, with a search for lower electronic states, 12 runs (64 to 69 atoms): 1,471 to 6,049 s each on 16 vCPUs (AMD EPYC, Intel Xeon).", "r²SCAN+rVV10 relaxation of a molecule in our DFT code, with the learned potential PET-MAD choosing the steps (5 atoms): 38 s on 8 vCPUs (AMD EPYC).", "r²SCAN+rVV10 single point of a molecule in our DFT code, with a search for lower electronic states (5 atoms): 52 s on 8 vCPUs (AMD EPYC).", "r²SCAN+rVV10 search for saddles and their ends in our DFT code, with the learned potential PET-MAD choosing the steps (69 atoms): 6,632 s on 16 vCPUs (AMD EPYC).", "search for the lowest product with the learned potential PET-MAD and D3(BJ) (69 atoms): 264 s on 16 vCPUs (Intel Xeon).", "rev-vdW-DF2 single point of a molecule in our DFT code, with a search for lower electronic states (5 atoms): 40 s on 8 vCPUs (Intel Xeon).", "RPBE single point of a molecule in our DFT code, with a search for lower electronic states (5 atoms): 26 s on 8 vCPUs (Intel Xeon).", "rev-vdW-DF2 single point in our DFT code, with a search for lower electronic states (64 atoms): 333 s on 16 vCPUs (AMD EPYC).", "RPBE single point in our DFT code, with a search for lower electronic states (64 atoms): 292 s on 16 vCPUs (AMD EPYC).", "rev-vdW-DF2 single points on 3 structures in our DFT code, with a search for lower electronic states (69 atoms): 3,104 s on 16 vCPUs (Intel Xeon).", "RPBE single points on 3 structures in our DFT code, with a search for lower electronic states (69 atoms): 2,506 s on 16 vCPUs (Intel Xeon).", "r²SCAN+rVV10 force constants by finite differences in our DFT code, 4 runs (64 to 69 atoms): 145 to 2,644 s each on 16 vCPUs (AMD EPYC, Intel Xeon).", "r²SCAN+rVV10 force constants by finite differences in our DFT code (5 atoms): 159 s on 8 vCPUs (Intel Xeon)."]}